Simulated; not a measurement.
{"formula": "BaGdZn3GaO7", "space_group": "P6_3mc", "property": "dielectric response", "method": {"name": "r²SCAN finite displacements for the vibrations and the Born charges, by forces and Berry phases, and HSE06 perturbation theory for the electronic permittivity, at 0 K, in its magnetic order", "program": "dft", "known_error": "In our tests of this method on magnetic insulators in which HSE06 gave a value, most of them with a U, the electronic permittivity was typically 5% from the measured one (12 crystals, whose mean errors reached 10%), and the static one typically 7% (15, many measured at room temperature, whose mean errors reached 21%)."}, "notes": ["Perturbation theory here doesn't take r²SCAN with spin, so the electronic permittivity is HSE06's, on the same structure.", "The indices and the reflectance, at normal incidence, hold well below the gap and above the vibrations, and the polarisability is by Clausius and Mossotti's relation. A single permittivity is a mean over directions, and the single index and the reflectance follow from the mean electronic permittivity. The principal indices are listed lowest first, and the birefringence is their spread.", "Tensors have x along a and y in the plane of a and b, and a Born tensor is that of the atom at its site's listed position, with a row for each direction of the field. An element's sites are numbered in the structure's order.", "The listed frequencies are harmonic, at Γ and transverse, with each degenerate set given once, and a negative one is imaginary. Stability away from Γ wasn't calculated.", "The remaining notes are on the crystal's structure and ground state.", "The gap in r²SCAN is typically 20 to 30% too narrow, by our tests.", "r²SCAN can choose the wrong magnetic order, or give one to a crystal that really has none."], "caution": "The crystal's structure or ground state is in some doubt; see the notes after the results.", "structure": {"cell": {"a": 6.367, "c": 10.38}, "sites": [["Ba", "2b", "1/3", "2/3", 0], ["Gd", "2b", "1/3", "2/3", 0.3469], ["Zn", "6c", 0.1701, 0.8299, 0.6614], ["Ga", "2a", 0, 0, 0.4113], ["O", "2a", 0, 0, 0.2311], ["O", "6c", 0.1573, 0.8427, 0.4704], ["O", "6c", 0.4935, 0.5065, 0.2089]], "relaxed_in": "r²SCAN", "starting_structure": "a calculated one from the Open Quantum Materials Database"}, "values": {"static_permittivity": null, "electronic_permittivity": 3.57, "ionic_permittivity": null, "refractive_index": 1.89, "principal_refractive_indices": [1.889, 1.889, 1.891], "birefringence": 0.002, "reflectance_below_the_gap": 0.095, "electronic_polarisability_Å3_per_formula_unit": 20.1, "static_permittivity_tensor": null, "electronic_permittivity_tensor": [[3.57, 0, 0], [0, 3.57, 0], [0, 0, 3.58]], "born_charges_e": [{"site": "Ba", "mean": 2.7, "tensor": [[2.65, 0, 0], [0, 2.65, 0], [0, 0, 2.79]]}, {"site": "Gd", "mean": 3.99, "tensor": [[3.93, 0, 0], [0, 3.93, 0], [0, 0, 4.1]]}, {"site": "Zn", "mean": 2.02, "tensor": [[2.02, 0.09, 0.01], [0.09, 2.12, -0.01], [-0.03, 0.01, 1.92]]}, {"site": "Ga", "mean": 2.71, "tensor": [[2.66, 0, 0], [0, 2.66, 0], [0, 0, 2.82]]}, {"site": "O1", "mean": -2.14, "tensor": [[-2.04, 0, 0], [0, -2.04, 0], [0, 0, -2.35]]}, {"site": "O2", "mean": -2.2, "tensor": [[-2.38, 0.41, 0.11], [0.41, -1.91, -0.07], [0.14, -0.08, -2.32]]}, {"site": "O3", "mean": -2.23, "tensor": [[-2.41, 0.15, 0.37], [0.15, -2.24, -0.21], [0.33, -0.19, -2.05]]}], "infrared_active_frequencies_cm-1": [28, 86, 93, 108, 143, 150, 199, 211, 228, 235, 263, 275, 415, 441, 441, 493, 569, 572, 611, 614, 680], "permittivity_that_each_adds": null, "other_optical_frequencies_cm-1": [-79, -52, 15, 67, 68, 84, 104, 117, 124, 128, 153, 169, 175, 182, 240, 270, 275, 318, 406, 441, 487, 517, 517, 532, 561, 577, 621, 637, 687], "highest_polar_longitudinal_frequency_cm-1": 684}, "ground_state": {"method": "r²SCAN", "program": "dft", "energy_above_hull_meV_per_atom": 0, "magnetic_order": "ferromagnetic", "kind_of_order_is_decided_in_this_method": false}, "notes_on_the_results": {"notes": ["The static permittivity is too unsure to count as a result. A vibration at Γ is imaginary, at 79i cm⁻¹, so in r²SCAN the crystal would distort, unless zero-point motion or heat holds it. The ions' response holds only at a minimum. Moving the atoms along the vibration at 79i cm⁻¹ would lower the space group to P31c. As calculated, the static permittivity would be 51.3 in the plane of a and b and 14.8 along c, with a mean of 39.1.", "The lowest optical vibration's kinetic energy is 89% O and 11% Zn, and the highest one's 98% O.", "By site, the lowest vibration's kinetic energy is 85% O2 and 11% Zn.", "For comparison, the crystal was relaxed again and calculated wholly in PBEsol. Its volume there is 0.8% smaller. Its gap on the k-mesh is then 2.06 eV. That gives a mean electronic permittivity of 4.25 and no firm static one, with the lowest vibration at 88i cm⁻¹. That relaxation, and any run in PBEsol with phonons or Berry phases, count in this record's times, but not in its values.", "The remaining notes are on the crystal's structure and ground state.", "The magnetic order is undecided, since the lowest states are too close to rank with confidence.", "The gap depends on the order: in r²SCAN and on the same k-points, another state, with opposed spins and no net moment, has a gap that is 0.06 eV wider."]}, "run_times": {"this_property": ["r²SCAN finite-difference Γ-point phonons with their ground state (26 atoms, 75 k-points, spin-polarised): 8.4 min on 16 vCPUs (AMD EPYC).", "r²SCAN single point with Berry-phase polarisation (26 atoms, 75 k-points, spin-polarised): 34 s on 4 vCPUs (AMD EPYC).", "r²SCAN single point with Berry-phase polarisation, 20 runs (26 atoms, 75 k-points, spin-polarised): 18 to 42 s each on 16 vCPUs (AMD EPYC), summing to 9.9 min.", "HSE06 single point (26 atoms, 18 k-points, spin-polarised): 59 s on 16 vCPUs (AMD EPYC).", "HSE06 DFPT permittivity and Born charges with their ground state (26 atoms, 18 k-points, further k-points of its own for the field's response, spin-polarised): 7.3 min on 32 vCPUs (AMD EPYC).", "PBEsol single point, 2 runs (26 atoms, spin-polarised): 28 s (48 k-points) and 64 s (144 k-points) on 4 vCPUs (AMD EPYC).", "PBEsol relaxation (26 atoms, 48 k-points, spin-polarised, 6 steps): 16 s on 16 vCPUs (AMD EPYC).", "PBEsol single point with band energies, 2 runs (26 atoms, 144 k-points, spin-polarised): 21 s (bands at 3 k-points) and 37 s (bands at 39 k-points) on 16 vCPUs (AMD EPYC).", "PBEsol DFPT Γ-point phonons, permittivity and Born charges with their ground state (26 atoms, 75 k-points, further k-points of its own for the field's response, spin-polarised): 3.2 min on 16 vCPUs (AMD EPYC).", "Together these used 10 vCPU-hours."]}}